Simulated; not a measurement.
{"formula": "K2YNb5O15", "space_group": "Cmmm", "property": "quasiparticle band gap", "method": {"name": "G₀W₀ from r²SCAN, without phonons or spin–orbit coupling, but for the values that name the coupling", "program": "dft", "known_error": "In our tests on 47 oxides of early transition metals, G₀W₀ from r²SCAN was nearly always too wide: by 0.3 eV on average against ten band gaps, and by 1.2 against 37 edges of absorption. With Ti, V or Cr that is probably partly because our basis is incomplete."}, "notes": ["For the gap with spin–orbit coupling, each band edge is moved as the coupling moves it in r²SCAN.", "Excitons absorb light below this gap: by some tens of meV in a covalent semiconductor, by up to several tenths of an eV in an oxide, and by 1 to 4 eV where molecular ions or separate groups, such as NO₂⁻ or VO₄³⁻, hold them.", "The DFT code gives the quasiparticle levels, and our own scripts extrapolate them in plane waves and k-points and interpolate them onto a denser mesh of k-points.", "Coordinates of k are in the reciprocal axes of the conventional cell."], "caution": "Some of these results are doubtful; see the notes after them.", "structure": {"cell": {"a": 10.312, "b": 15.271, "c": 3.918}, "sites": [["K", "4i", 0, 0.2995, 0], ["Y", "2a", 0, 0, 0], ["Nb", "2c", 0.5, 0, 0.5], ["Nb", "8q", 0.1891, 0.1296, 0.5], ["O", "2b", 0.5, 0, 0], ["O", "4f", 0.25, 0.25, 0.5], ["O", "4h", 0.128, 0, 0.5], ["O", "4j", 0, 0.1617, 0.5], ["O", "8p", 0.1639, 0.1162, 0], ["O", "8q", 0.1346, 0.4073, 0.5]], "relaxed_in": "r²SCAN", "starting_structure": "a calculated one from the Materials Project"}, "values": {"band_gap_eV": 3.2, "gap_type": "indirect", "valence_top_at": "zone-boundary point k = (0, 1, 0.5)", "conduction_bottom_at": "near k = (0.54, 0, 0)", "least_direct_gap_eV": 3.95, "least_direct_gap_at": "near k = (0.44, 0, 0)", "numerical_error_eV": 0.08, "quasiparticle_weight_at_valence_top": 0.73, "quasiparticle_weight_at_conduction_bottom": 0.78, "gap_between_the_same_states_in_r²SCAN_eV": 2.16, "gap_between_the_same_states_with_bare_exchange_eV": 12.4, "band_gap_with_spin_orbit_eV": 3.19, "least_direct_gap_with_spin_orbit_eV": 3.94}, "ground_state": {"method": "r²SCAN", "program": "dft", "energy_above_hull_meV_per_atom": 17, "band_gap_eV": 2.16, "magnetic_order": "none"}, "notes_on_the_results": {"notes": ["Those differ slightly, which adds to the error of any difference between the runs, and can by itself fail a check.", "On 24 k-points, with the screening and the empty bands cut off at 100 eV, G₀W₀'s gap is an unconverged 2.93 eV. Extrapolating the mesh, from 12 and 24 points, changes that by 0.00 eV. Extrapolating the basis, by runs with harder PAW files and cutoffs of up to 260 eV on a coarser mesh, and by a remainder that is fitted to higher cutoffs in small cells, changes it by +0.27 eV. An edge lies between the mesh's points, where the correction is interpolated. The numerical error is about ±0.08 eV, mostly from the basis.", "Spin–orbit coupling changes r²SCAN's gap by under 0.02 eV."]}, "run_times": {"this_property": ["G₀W₀@r²SCAN quasiparticle energies with their ground state, 2 runs (23 atoms, 792 bands, 100 eV screening cutoff): 15 s (2 k-points) and 66 s (12 k-points) on 4 vCPUs (Intel Xeon).", "G₀W₀@r²SCAN quasiparticle energies with their ground state (23 atoms, 24 k-points, 792 bands, 100 eV screening cutoff): 83 s on 16 vCPUs (Intel Xeon).", "G₀W₀@r²SCAN quasiparticle energies with their ground state, 2 runs (23 atoms, 2 k-points): 3.0 min (846 bands, 105 eV screening cutoff) and 15 min (1,577 bands, 165 eV screening cutoff) on 4 vCPUs (Intel Xeon).", "G₀W₀@r²SCAN quasiparticle energies with their ground state (23 atoms, 2 k-points, 3,028 bands, 260 eV screening cutoff): 19 min on 16 vCPUs (Intel Xeon).", "r²SCAN single point with band energies, 2 runs (23 atoms, 40 k-points): 10 s (bands at 9 k-points) and 11 s (bands at 2 k-points) on 4 vCPUs (Intel Xeon).", "r²SCAN+SOC single point with band energies (23 atoms, 40 k-points, with a search for the band edges over many further k-points): 19 s on 16 vCPUs (Intel Xeon).", "Together these used 7.0 vCPU-hours."]}}